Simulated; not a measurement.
{"formula": "Hg6Ge2O7", "space_group": "C2/m", "property": "relaxed structure and formation energy", "method": {"name": "r²SCAN", "program": "dft", "known_error": "On oxides and halides in our tests, it missed measured formation enthalpies by 0.07 eV per atom and volumes by 1% on average. Its competing phases and elements may have used any of our builds. Put on one zero, their energies agreed within 0.13 meV per atom in nine of ten, but about one magnetic run in fifty ended in another state."}, "notes": ["A learned potential took the relaxation's first steps, and DFT finished it. No distortion of lower symmetry was looked for, except any that an order of spins or orbitals brings, so the crystal may be unstable against one.", "The values with spin–orbit coupling rest on a further run, with no atom moved. All the others leave it out.", "The hull is built from a list of measured and predicted phases of these elements, in the same method. Most of those were relaxed by a learned potential and then loosely by DFT, which in a few left the potential's cell as it was.", "A label such as Hg1 counts that element's sites, in the structure's order.", "Our list of phases has no other structure of this formula, so none was compared.", "The gap in r²SCAN is typically 20 to 30% too narrow, by our tests."], "values": {"formation_energy_eV_per_atom": -0.917, "energy_above_hull_meV_per_atom": 0, "cohesive_energy_eV_per_atom": 2.95, "band_gap_eV": 1.91, "gap_is_direct": false, "least_direct_gap_eV": 2.15, "density_g_per_cm3": 8.92, "volume_Å3_per_atom": 18.13, "magnetic_order": "none", "formation_energy_with_spin_orbit_eV_per_atom": -0.917, "band_gap_with_spin_orbit_eV": 1.94, "least_direct_gap_with_spin_orbit_eV": 2.17, "dimensions_of_bonding": 3, "is_polar": false, "nearest_neighbours_Å": {"Ge–O": 1.73, "Hg–O": 2.13}, "neighbours": {"Hg1": "3 O (1 at 2.13 and 2 at 2.82 Å) and 1 Hg at 2.56 Å [HgO₃, with angles of 73 and 123°]", "Hg2": "3 O (1 at 2.15, 1 at 2.52 and 1 at 2.61 Å) and 1 Hg at 2.56 Å [HgO₃, with angles of 74, 77 and 99°]", "Ge": "4 O (1 at 1.73, 2 at 1.75 and 1 at 1.77 Å) [GeO₄ tetrahedron]", "O1": "2 Ge at 1.73 Å (180° apart)", "O2": "1 Ge at 1.77 Å and 3 Hg (1 at 2.13 and 2 at 2.61 Å)", "O3": "1 Ge at 1.75 Å and 3 Hg (1 at 2.15, 1 at 2.52 and 1 at 2.82 Å)"}, "shortest_distances_of_other_pairs_Å": {"Hg–Ge": 3.3, "Ge–Ge": 3.46}, "lowest_mixture_of_other_formulas": [{"formula": "GeO2", "space_group": "P4_2/mnm", "share_of_atoms": 0.4, "formation_energy_eV_per_atom": -1.818, "structure_is_from": "the Materials Project"}, {"formula": "HgO", "space_group": "Pnma", "share_of_atoms": 0.4, "formation_energy_eV_per_atom": -0.403, "structure_is_from": "the Materials Project"}, {"formula": "Hg", "share_of_atoms": 0.2}], "energy_above_that_mixture_meV_per_atom": -29}, "structure": {"cell": {"a": 12.056, "b": 7.873, "c": 6.137, "beta": 111}, "sites": [["Hg", "4i", 0.3867, 0, 0.9416], ["Hg", "8j", 0.1138, 0.2555, 0.578], ["Ge", "4i", 0.1535, 0, 0.1026], ["O", "2a", 0, 0, 0], ["O", "4i", 0.1993, 0, 0.859], ["O", "8j", 0.1997, 0.1848, 0.2695]], "relaxed_in": "r²SCAN", "before_relaxation": {"source": "a calculated one from the Open Quantum Materials Database", "space_group": "C2/m", "cell": {"a": 12.202, "b": 7.683, "c": 6.126, "beta": 110.99}, "sites": [["Hg", "4i", 0.3869, 0, 0.944], ["Hg", "8j", 0.1136, 0.2584, 0.578], ["Ge", "4i", 0.1521, 0, 0.1014], ["O", "2a", 0, 0, 0], ["O", "4i", 0.1973, 0, 0.8558], ["O", "8j", 0.1977, 0.1908, 0.2696]]}}, "notes_on_the_results": {"notes": ["Through its 3 O, each Hg shares edges with 2 Hg, and corners with 2 Hg (Hg–O–Hg 88 to 101°) and 3 Ge. Through its 4 O, Ge shares corners with 9 Hg and 1 Ge (Ge–O–Ge 180°).", "The formation energy is relative to solid Hg, diamond Ge and O₂ molecules.", "The relaxed crystal is itself among the listed phases, one built by analogy with a form of Hg₆Si₂O₇.", "No moments survive from a start with parallel spins.", "The band gap is indirect, from the zone-boundary point k = (0.5, 0.5, 0) to the zone-boundary point k = (1, 0, 0). The least direct gap lies at a point near k = (0.81, 0, 0.02). Here k is in the reciprocal axes of the conventional cell."]}, "run_times": {"relaxation_and_ground_state": ["The learned potential PET-MAD, first guess at the structure, which DFT may not use (15 atoms): 16 s on 4 vCPUs (AMD EPYC).", "r²SCAN single point, 2 runs (15 atoms): 8 s (24 k-points) and 28 s (36 k-points, spin-polarised) on 4 vCPUs (Intel Xeon).", "r²SCAN relaxation, 2 runs (15 atoms): 14 s (36 k-points, 8 steps) and 18 s (144 k-points, 2 steps) on 16 vCPUs (Intel Xeon).", "r²SCAN single point with band energies, 2 runs (15 atoms, 36 k-points): 14 s (bands at 52 k-points) and 18 s (bands at 89 k-points) on 16 vCPUs (Intel Xeon).", "r²SCAN single point with band energies (15 atoms, 36 k-points, bands at 15 k-points): 22 s on 4 vCPUs (Intel Xeon).", "r²SCAN+SOC single point with band energies (15 atoms, 24 k-points, bands at 13 k-points): 12 s on 16 vCPUs (Intel Xeon).", "Together these used 25 vCPU-minutes."]}}